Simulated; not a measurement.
{"step": "Si–H + H in a bond of the channel → bare Si + H₂, in a cell of charge −1", "site": "a dangling bond on Si, backed by one Ge, one O and one Si", "place": "0.4 Å into the Si₀.₅Ge₀.₅ from interface 4, the lower (001) face of Si₀.₅Ge₀.₅ under SiO₂", "stack": "HfO₂/SiO₂ on Si₀.₅Ge₀.₅(001)", "series": ["H that takes the H off one passivated site (at H114, a dangling bond on Si, backed by one Ge, one O and one Si) in a stack of HfO₂/SiO₂ on Si₀.₅Ge₀.₅(001), by that H", "X–H + H in a bond of the channel → bare X + H₂, in a cell of charge −1 (X is the site's own atom), at the dangling bond that H114 leaves in a stack of HfO₂/SiO₂ on Si(001), and in stacks of the same bonding, by the channel's share of Ge"], "model": "The clean cell has 289 atoms and is 10.9 × 10.9 Å in the plane. It repeats 16 Å of Si₀.₅Ge₀.₅, 6 Å of amorphous SiO₂, 10 Å of amorphous HfO₂ and 6 Å of amorphous SiO₂, with no vacuum. The cell is a periodic stack of 16 Å of Si₀.₅Ge₀.₅(001), at Si's r²SCAN lattice in the plane, and 10 Å of amorphous HfO₂, of about 9.5 g/cm³, with 6 Å of amorphous SiO₂ between them on each side. The alloy is ordered, and its outermost plane on each face is all Si. The channel's two faces have 24 Si–O and 4 Si–H bonds, and 2 Si–Si between their own atoms. The film has just enough oxygen to close every shell. The learned potentials NEP89 and PET-MAD melted the film and cooled it over about 160 ps, with restraints that kept the faces' chosen bonds, the layers and a small dipole, and kept it from crystallising. It was chosen from several such quenches for a clean gap and a weak field in the channel, in r²SCAN, as HfO₂/SiO₂ on Si(001), whose elements were then changed. r²SCAN made and undid 12 defects in it, to let it settle, and relaxed its atoms and its period. A real interface has many local structures, and this is only one model.", "method": "Plane-wave PAW DFT in our DFT code, with waves that fade out about a cutoff of 510 eV and end at 561, the one k-point (¼, ¼, ¼) and 0.01 eV of Gaussian smearing. A model of springs sketched routes for this step, with its possible partners and the sides from which they meet. A learned potential followed those, and proposed 2 routes. The meta-GGA r²SCAN took a single point at each one's top, and relaxed the ends of each, with all atoms free in a fixed lattice. It ran a climbing-image nudged elastic band of five inner images on 1 of them. The values in the screened hybrid HSE06 and the double range-separated hybrid HISS are single points on r²SCAN's structures. A charge's periodic images are removed by this study's own solution of Komsa and Pasquarello's model for layered dielectrics. A band edge is the bulk's in the same functional, lined up by the potential in its layer. Every functional's start, top and end were solved with a search for lower electronic states. This is one step at one site of one model, and another mechanism can be lower. The energies have no vibrations, tunnelling or temperature.", "known_errors": "Against 10 measured activation energies of H₂'s reaction with dangling bonds and of the H's loss, with zero-point terms, HSE06 was 0.35 eV off on average (16% of their size). That missed our marks, but beat predicting no change between like cases. The others' mean misses were: HISS 0.36 eV (17%), r²SCAN 0.39 eV (18%). At the Si and Ge of a channel, its barriers counted from H₂ in the gas were on average 0.33 eV too low (21%), and its energies to free an H atom 0.48 eV too high (18%). Some of the measured barriers count from H₂ dissolved in the oxide, which could move that first error by 0.1 eV (6%) either way. Those are all in Si, SiGe, SiC or SiO₂, and no other material's, passivant's or step's energy was checked. This stack's HSE06 barrier for holes from amorphous HfO₂ into amorphous SiO₂, as a mean over its interfaces, is 0.54 eV (53%) under the median of 2 laboratories' measurements. This stack's HSE06 barrier for electrons from Si₀.₅Ge₀.₅ into amorphous SiO₂, as a mean over its interfaces, is 0.75 eV (24%) under one laboratory's measurement. In 162 cases drawn at random, a wider search from another seed found a top over 0.1 eV lower in r²SCAN for 11, by up to 1.05 eV (65% of its barrier). In 124 cases, VASP's r²SCAN barrier on the same structures differed by 0.01 eV on average (0.9%). A site alone was relaxed once from the clean stack's structure, with no search for lower forms. ", "notes": ["In r²SCAN H291 starts on Si1 alone, and not midway in a bond.", "HSE06 gave no path of its own. Its end relaxed to quite another structure. The hybrids' values are single points on r²SCAN's path."], "conventions": "The reaction energy is the end's less the start's. Each is this route's own local minimum, with the reactants or the products side by side, and their lowest form can lie well under it. Atoms keep their numbers in the clean stack, but for added ones and the site's own H, which follow those, and z runs across the layers. Each near atom is given in one periodic image, so a bond may cross the cell's edge. An IAO charge is an atom's charge in our DFT code's intrinsic atomic orbitals. This thin cell's gap is wider than the bulk's, so it can hold a carrier on atoms that it would leave in a thick layer.", "bonds_in_r²SCAN": {"broken": ["Si1–H291", "Si4–H290"], "formed": ["H290–H291"]}, "barrier_eV": {"HSE06": 1.5, "HISS": 1.76, "r²SCAN": 1.4}, "reverse_barrier_eV": {"HSE06": 0.62, "HISS": 0.73, "r²SCAN": 0.54}, "reaction_energy_eV": {"HSE06": 0.88, "HISS": 1.03, "r²SCAN": 0.86}, "eV over the neutral dangling bond alone, H₂ in the gas and an electron at the conduction edge of Si₀.₅Ge₀.₅": {"start": {"HSE06": -0.98, "HISS": -1.08, "r²SCAN": -0.92}, "top": {"HSE06": 0.52, "HISS": 0.68, "r²SCAN": 0.48}, "end": {"HSE06": -0.1, "HISS": -0.05, "r²SCAN": -0.06}}, "agreement_of_the_functionals": {"spread_of_the_barrier": "0.36 eV, or 24% of HSE06's barrier", "all_give_the_reaction_energy_one_sign": true}, "paths": {"r²SCAN": {"distance_along_it_angstrom": [0.0, 0.81, 1.72, 2.48, 3.26, 4.06, 4.81], "uncorrected_energy_eV": [0.0, 0.05, 0.49, 1.41, 1.1, 0.92, 0.87], "lengths_angstrom": {"Si1–H291": [1.5, 1.51, 1.52, 1.91, 2.48, 3.04, 3.58], "Si4–H290": [1.49, 1.49, 1.51, 1.81, 2.21, 2.46, 2.65], "Si10–H291": [2.75, 2.76, 2.74, 2.73, 3.04, 3.57, 4.06], "H290–H291": [3.17, 2.75, 1.84, 0.95, 0.77, 0.75, 0.75]}}}, "hydrogen's_vibrations_in_r²SCAN": {"moving_atoms_with_all_others_held": ["H290", "H291"], "harmonic_modes_per_cm": {"start": [520, 641, 743, 1015, 2009, 2115], "top": ["9i", 498, 749, 1055, 1157, 1635], "end": [124, 242, 298, 440, 490, 4247]}, "zero_point_energy_to_add_eV": {"barrier": {"H": -0.121, "D": -0.086}, "reverse_barrier": {"H": -0.046, "D": -0.033}, "reaction_energy": {"H": -0.075, "D": -0.053}}}, "rates": {"about": "Estimates as (kT/h) exp(−barrier/kT), with any zero-point term above, and with no entropy or tunnelling. They are for atoms that already lie as at that end, so the supply of a reactant isn't in them. A barrier under 0.15 eV has none, nor has a path with no top between its ends, or an end that is held or that lies over a dip. The isotope ratio is from the harmonic partition functions of the modes above. An error of 0.1 eV is a factor of 18 at 125 °C, and of 6 at 400 °C.", "forward at 125 °C": {"log10_per_second": {"HSE06": -4.5, "HISS": -7.8, "r²SCAN": -3.3}, "spread_in_decades": 4.5, "rate_over_that_with_D_for_every_moving_H": 3.0}, "forward at 400 °C": {"log10_per_second": {"HSE06": 2.8, "HISS": 0.9, "r²SCAN": 3.6}, "spread_in_decades": 2.7, "rate_over_that_with_D_for_every_moving_H": 2.0}, "reverse at 125 °C": {"log10_per_second": {"HSE06": 5.7, "HISS": 4.3, "r²SCAN": 6.7}, "spread_in_decades": 2.4, "rate_over_that_with_D_for_every_moving_H": 3.0}, "reverse at 400 °C": {"log10_per_second": {"HSE06": 8.8, "HISS": 8.0, "r²SCAN": 9.4}, "spread_in_decades": 1.4, "rate_over_that_with_D_for_every_moving_H": 2.4}}, "electrons_in_HSE06": {"gap of Si₀.₅Ge₀.₅, eV": 0.74, "start": {"iao_charges": {"H290": -0.12, "H291": -0.17, "Si4": 0.69, "Si1": 0.96, "Si10": -0.19}, "localised orbitals over the valence edge of Si₀.₅Ge₀.₅": [{"eV": 0.04, "spin": "both", "filling": 1.0, "largest_shares": {"Si10": 0.14, "Si1": 0.06, "Ge9": 0.06, "Si6": 0.04}}]}, "top": {"iao_charges": {"H290": 0.02, "H291": -0.13, "Si4": 0.39, "Si1": 0.97, "Si10": -0.11}, "localised orbitals over the valence edge of Si₀.₅Ge₀.₅": [{"eV": 0.13, "spin": "both", "filling": 1.0, "largest_shares": {"Si4": 0.17, "Si10": 0.15, "H290": 0.05, "H291": 0.05}}]}, "end": {"iao_charges": {"H290": 0.01, "H291": -0.03, "Si4": 0.24, "Si1": 1.04, "Si10": -0.08}, "localised orbitals over the valence edge of Si₀.₅Ge₀.₅": [{"eV": 0.16, "spin": "both", "filling": 1.0, "largest_shares": {"Si4": 0.39, "Si10": 0.1, "Ge15": 0.07}}]}}, "ends_in_r²SCAN": {"start": [{"atom": "H290", "bonds_angstrom": {"Si4": 1.492}}, {"atom": "H291", "bonds_angstrom": {"Si1": 1.504}}, {"atom": "Si4", "bonds_angstrom": {"H290": 1.492, "O110": 1.648, "Si10": 2.337, "Ge15": 2.366}, "bond_angles_degrees": [101.7, 106.8, 106.9, 110.7, 114.3, 115.3]}, {"atom": "Si1", "bonds_angstrom": {"H291": 1.504, "O109": 1.674, "O111": 1.751, "Ge9": 2.398, "Si10": 2.507}}, {"atom": "Si10", "bonds_angstrom": {"Si18": 2.321, "Si4": 2.337, "Ge19": 2.379, "Si1": 2.507}, "bond_angles_degrees": [97.3, 104.4, 110.2, 110.5, 115.7, 116.7]}], "end": [{"atom": "H290", "bonds_angstrom": {"H291": 0.75}}, {"atom": "H291", "bonds_angstrom": {"H290": 0.75}}, {"atom": "Si4", "bonds_angstrom": {"O110": 1.701, "Si10": 2.419, "Ge15": 2.442}, "bond_angles_degrees": [93.1, 95.7, 98.6]}, {"atom": "Si1", "bonds_angstrom": {"O109": 1.636, "O111": 1.681, "Ge9": 2.336, "Si10": 2.406}, "bond_angles_degrees": [97.4, 102.1, 104.0, 107.0, 113.7, 130.3]}, {"atom": "Si10", "bonds_angstrom": {"Si18": 2.385, "Ge19": 2.402, "Si1": 2.406, "Si4": 2.419}, "bond_angles_degrees": [101.1, 104.2, 110.0, 112.0, 112.5, 116.6]}]}, "near_atoms_in_r²SCAN_angstrom": {"start": {"H291": [-0.93, -0.14, 0.28], "H290": [2.04, -1.24, 0.23], "Si1": [-0.99, 1.13, 1.07], "O111": [-2.01, 1.85, -0.15], "Si4": [1.44, -1.8, 1.47], "O109": [0.34, 2.13, 0.9], "Si10": [0.27, -0.23, 2.75], "O110": [0.35, -2.94, 1.01], "O194": [-0.2, 2.7, -1.81], "Si243": [-1.78, 2.23, -1.66], "O152": [2.5, 1.63, -1.55], "O232": [-1.78, 0.95, -2.7], "Si228": [1.43, 2.88, -1.64], "O155": [-0.3, -3.16, -2.17], "Si2": [1.39, 3.34, 1.22], "O118": [-3.77, -1.64, -0.32], "Si224": [-0.95, 0.6, -4.0], "Ge9": [-2.45, 2.21, 2.64], "O267": [0.57, 1.21, -4.17], "Si3": [-0.62, -4.21, 1.37], "O187": [-0.51, -0.94, -4.29], "Si18": [1.74, 0.95, 4.11], "Ge19": [-1.0, -1.78, 4.04], "Si185": [4.11, 1.32, -1.47], "O115": [4.46, 0.87, 0.03], "Si8": [-4.02, -2.01, 1.27], "Si13": [3.04, 2.32, 2.66], "Ge15": [3.03, -3.09, 2.66], "Hf266": [0.34, -2.83, -4.01], "Ge17": [-1.05, 3.67, 4.02], "Si26": [0.35, 2.32, 5.43], "Ge20": [1.72, -4.53, 4.09]}, "top, those over 0.1 Å from the start": {"H291": [0.0, 0.0, 0.0], "H290": [0.79, -0.52, -0.04], "Si1": [-0.9, 1.19, 1.19], "O111": [-1.96, 1.45, -0.13], "Si4": [1.44, -1.71, 1.17], "O109": [0.28, 2.32, 1.04], "Si10": [0.28, -0.33, 2.69], "O110": [0.28, -2.9, 0.94], "O194": [-0.22, 2.61, -1.71], "Si243": [-1.77, 2.06, -1.6], "Si2": [1.42, 3.47, 1.25], "Si18": [1.67, 1.0, 4.04], "Ge15": [2.97, -2.99, 2.55], "Ge17": [-1.06, 3.77, 4.02], "Ge20": [1.73, -4.41, 4.08]}, "end, those over 0.1 Å from the start": {"H291": [-0.09, -0.54, -1.55], "H290": [0.6, -0.57, -1.26], "Si1": [-0.99, 1.35, 1.36], "O111": [-1.82, 1.29, -0.1], "Si4": [1.53, -1.74, 0.93], "O109": [0.23, 2.41, 1.08], "Si10": [0.31, -0.33, 2.48], "O110": [0.3, -2.9, 0.87], "O194": [-0.21, 2.58, -1.68], "Si243": [-1.74, 2.0, -1.54], "O155": [-0.3, -3.27, -2.17], "Si2": [1.42, 3.51, 1.26], "Ge9": [-2.52, 2.43, 2.75], "Si18": [1.62, 1.0, 3.97], "Ge19": [-1.03, -1.69, 3.94], "Ge15": [2.92, -2.94, 2.55], "Ge17": [-1.06, 3.85, 4.05], "Ge20": [1.74, -4.38, 4.1]}}, "run_times": ["r²SCAN relaxation in our DFT code (289 atoms): 192 s on 16 vCPUs (AMD EPYC).", "r²SCAN single point with a search for lower states in our DFT code, 5 runs (288 to 290 atoms): 224 to 572 s each on 32 vCPUs (AMD EPYC, Intel Xeon).", "sketches of the reaction's routes from a model of springs: 4 s on 2 vCPUs (AMD EPYC).", "searches for saddles and their ends with a learned potential, and not DFT (290 atoms): 137 s on one shared H100.", "r²SCAN single point in our DFT code, 2 runs (290 atoms): 133 to 350 s each on 16 vCPUs (Intel Xeon).", "r²SCAN relaxation of a reaction's end in our DFT code, 4 runs (290 atoms): 225 to 2,314 s each on 16 vCPUs (AMD EPYC, Intel Xeon).", "r²SCAN elastic band in our DFT code (290 atoms): 1,094 s on 32 vCPUs (AMD EPYC).", "r²SCAN relaxation of a reaction's end in our DFT code (288 atoms): 303 s on 32 vCPUs (Intel Xeon).", "HSE06 relaxation in our DFT code (289 atoms): 46 s on one H200.", "HSE06 single point with a search for lower states in our DFT code (289 atoms): 80 s on one H200.", "HSE06 relaxation of a reaction's end in our DFT code, 2 runs (290 atoms): 988 to 1,256 s each on 32 vCPUs (AMD EPYC, Intel Xeon).", "HSE06 single point with a search for lower states in our DFT code, 5 runs (288 to 290 atoms): 69 to 98 s each on one H100.", "HISS single point with a search for lower states in our DFT code, 5 runs (288 to 290 atoms): 102 to 128 s each on one H100.", "r²SCAN displacements of hydrogen in our DFT code, 3 runs (290 atoms): 683 to 4,823 s each on 16 vCPUs (AMD EPYC, Intel Xeon)."]}